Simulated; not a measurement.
{"formula": "SrO2", "space_group": "I4/mmm", "property": "lattice thermal conductivity", "of": {"temperature_K": 600}, "method": {"name": "the phonons' Boltzmann equation with three-phonon, four-phonon and isotope scattering, and wave-like tunnelling between branches, on forces from r²SCAN", "program": "The DFT code, phono3py 4.13 and FourPhonon 1.3, with our own scripts for the force constants", "known_error": "In our tests near 300 K, some in PBEsol, crystals that were too anharmonic for this method or had imaginary modes came out at 0.3 to 4 times the measured value."}, "notes": ["Wavevectors q are in the reciprocal axes of the conventional cell.", "The remaining notes are on the crystal's structure and ground state.", "A real form can lie above another if it is made at high pressure or temperature. DFT can also misrank two forms, as r²SCAN puts rutile above anatase, and hcp Co above bcc.", "The gap in r²SCAN is typically 20 to 30% too narrow, by our tests."], "caution": "Some of these results are doubtful; see the notes after them.", "structure": {"cell": {"a": 3.538, "c": 6.674}, "sites": [["Sr", "2a", 0, 0, 0], ["O", "4e", 0, 0, 0.3885]], "relaxed_in": "r²SCAN", "starting_structure": "a measured one from the Crystallography Open Database"}, "values": {"conductivity_W_per_m_K": null}, "ground_state": {"method": "r²SCAN", "program": "dft", "energy_above_hull_meV_per_atom": 9, "magnetic_order": "none"}, "notes_on_the_results": {"notes": ["The conductivity isn't settled at 600 K, since in displacements as large as thermal motion's the cubic forces are 33.1% of the harmonic ones, and we trust this perturbation theory only up to 30%. The fitted force constants give no imaginary phonon.", "Its phonons' widths are on average 79.7% of their frequencies, counting none as over 100%, where we trust this perturbation theory only up to 8%. Without four-phonon scattering, whose calculated rates are unsure once they are so high, the mean width would be 36.7%. The solution itself came to 0.59 W/(m K), as a mean over directions. That and the figures below may be far off, and count as no values. In our tests, crystals that were too anharmonic mostly came out at 0.4 to 0.9 times their measured conductivities, but CuI at 4 times. The force constants were fitted to the forces in 88 randomly displaced supercells, with Born charges found by perturbation theory with r²SCAN.", "By direction, the solution came to 0.40 W/(m K) in the plane of a and b, and 0.98 along c.", "The heat capacity is 2.82 MJ/(m³ K). In displacements as large as classical thermal motion's, the cubic forces are 33% of the harmonic ones. The strongest bonds set that figure, which says little of a loosely held atom. Over all the modes, most of which carry little heat, the phonons' widths are on average 79.7% of their frequencies, and would be 36.7% without four-phonon scattering. Four-phonon collisions make 51% of the scattering of those that carry the heat.", "Half of the heat is carried by phonons below 88 cm⁻¹, and nine tenths below 304, in a spectrum that reaches 927 and whose widest gap runs from 399 to 921. Half is carried by free paths of over 0.63 nm, in modes that hold 1.3% of the heat capacity. Half is carried by phonons that are faster than 2.8 km/s, and half by those that live longer than 0.25 ps. These medians follow whichever modes still carry the heat, so more scattering can raise them. Those figures are of the mean over directions. In the worst one, half of the heat is carried by modes that hold 0.80% of the heat capacity, and the carriers' median speed that way is 2.1 km/s and their median lifetime 0.27 ps. In the best, those are 0.98%, 2.3 km/s and 0.19 ps.", "By frequency, in steps of 50 cm⁻¹ from zero, the shares of the heat are 28, 27, 12, 7, 8, 7 and 8%, with 3% above 350. By branch, counted from the lowest at each wavevector, the first 6 carry 14, 40, 13, 1, 5 and 6%, and the other 3 together 20%.", "These are the 8 modes with the largest shares of the heat on this mesh of 5,202 wavevectors, each with its number of equivalent wavevectors, its frequency, speed and lifetime, and their joint share: branch 2 at q = (1/17, 1/17, 0), ×4, 25 cm⁻¹, 3.2 km/s, 6.2 ps, 4.5%; branch 3 at q = (0, 0, 1/9), ×2, 30 cm⁻¹, 5.2 km/s, 2.4 ps, 2.7%; branch 3 at q = (1/17, 0, 1/9), ×8, 42 cm⁻¹, 5.4 km/s, 0.55 ps, 2.3%; branch 2 at q = (0, 0, 1/9), ×2, 15 cm⁻¹, 2.7 km/s, 5.8 ps, 2.1%; branch 1 at q = (0, 0, 1/9), ×2, 15 cm⁻¹, 2.7 km/s, 5.8 ps, 2.1%; branch 3 at q = (1/17, 0, 0), ×4, 34 cm⁻¹, 6.1 km/s, 0.64 ps, 1.9%; branch 2 at q = (2/17, 2/17, 0), ×4, 50 cm⁻¹, 3.1 km/s, 3.8 ps, 1.8%; branch 2 at q = (3/17, 3/17, 1/9), ×8, 76 cm⁻¹, 2.9 km/s, 2.3 ps, 1.8%. The modes nearest Γ also stand for the longer waves that the mesh misses, so their shares, and those of the lowest frequencies, depend on the mesh. The four-phonon rates are sampled at random, so the lifetime and share of a mode that is scattered mostly that way can be far off.", "It would be the same with one isotope of each element, and the same by relaxation times. Tunnelling between modes gives 71% of it, or 0.42 W/(m K), which is left out of the shares of the heat above. Tunnelling isn't calculated again for any figure in grains, with one isotope or without four-phonon scattering. Our own correction for the longest sound waves, which phono3py's mesh samples poorly, gives 3% of the conductivity. In grains of 100 nm, whose walls scatter every phonon, it is 0.58 W/(m K), or 98% as much. No value is given without four-phonon scattering, since it came out over three times as high or unphysical, as can happen where a mode has almost no three-phonon decay on the mesh.", "At 600 K its phonons are strongly damped. Heat then also shifts their frequencies, which is left out, and can change the value by a third or more. The widths and the four-phonon share may be too high, and the conductivity too low, since the crystal has stiff bonds, with phonons up to 927 cm⁻¹, and where such bonds swing, as in a molecular ion, this method can overstate four-phonon scattering.", "In its harmonic spectrum, by frozen waves, a mode at Γ or on the zone's boundary is too soft, beside the calculation's noise, to be sure of its frequency or that it's real.", "The remaining notes are on the crystal's structure and ground state.", "The crystal lies 9 meV per atom above another structure of this formula, one from OQMD in space group C2/c."]}, "run_times": {"this_property": ["Drawing of randomly displaced supercells: 1 s on 4 vCPUs (AMD EPYC).", "r²SCAN single point, 90 runs: from 4 s (18 atoms, 2×2×2 k-mesh) to 33 s (27 atoms, 16 k-points) on 4 vCPUs, summing to 19 min.", "r²SCAN single point, 2 runs (30 atoms, 24 k-points): 12 to 13 s each on 16 vCPUs (Intel Xeon).", "r²SCAN DFPT permittivity and Born charges with their ground state (3 atoms, 200 k-points): 7 s on 4 vCPUs (AMD EPYC).", "phono3py and FourPhonon, phonon Boltzmann transport with three-phonon scattering and randomly sampled four-phonon processes, after a fit of force constants to given forces (3 atoms, 5,202 three-phonon q-points): 3.5 min on 16 vCPUs (Intel Xeon).", "Together these used 2.3 vCPU-hours."]}}